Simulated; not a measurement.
{"material": "amorphous SiO₂/largely crystalline HfO₂ with an oxide layer of 50% In and 50% Na", "family": "dipole layers between amorphous silica and largely crystalline hafnia", "design": {"dopant": "Na", "codopant": "In", "share": 50}, "added_cations_1e14_per_cm2": {"In": 3.63, "Na": 3.63}, "method": "Learned potentials made this structure. NEP89 quenched the two films, and PET-MAD relaxed them, and then, with every mass set to 25 u, melted the middle of the stack at 5000 K, held it at 3200 K for 4.5 ps, cooled it to 1400 K in 9 ps and then to 100 K, and relaxed it. r²SCAN at 500 eV (PAW, Γ point, dipole correction) then relaxed it for up to 12 steps, towards 0.12 eV/Å. Atoms tagged 0 stayed where the potentials put them, and those tagged 2 moved as one body. The undoped stacks' and crystalline oxides' values were calculated beforehand in the DFT code, with the same PAW files. A threshold shift is the vacuum step of a blank, which is the same stack with a layer of HfO₂, less this stack's.", "check_against_measurements": "This method missed its check: for six elements, differences between mean shifts were 0.32 V off, where 0.25 was allowed and predicting no change gives 0.44. That supports a large change's direction, and not its size. The other quantities are unchecked. No measured shift was compared for In. No measured shift was compared for Na.", "limits": "There is no silicon channel, gate metal or fixed charge, and the layer was put at the interface by hand. The potentials have no explicit long-range electrostatics. PET-MAD's energies favour large dipoles more than r²SCAN's do, so it probably exaggerates differences between layers. The slab's free faces can set its gap. The melt's height is fixed by an assumed volume for each oxide, which the added thickness mostly repeats.", "note": "This is one small glass. Its step scatters from glass to glass by 0.6 to 1.2 V, depending on the layer, so only the mean of many is a prediction. A state's shares are as the DFT code divides it among the atoms, and another division would give other shares.", "zero_of_the_shifts": "The blank only adds HfO₂ to HfO₂, which should shift nothing, yet its vacuum step lies 0.26 ± 0.05 V from that of the stack with no layer, for an unknown cause. So the zero of these shifts is unsure by about that much, and those from the blank were mostly more negative than the measured ones.", "threshold_shift_of_all_cells_V": {"mean": -0.918, "standard_error": 0.085, "cells": 128, "mean_from_the_stack_with_no_layer": -0.653}, "r2SCAN": {"vacuum_step_hafnia_less_silica_eV": -0.831, "slab_gap_eV": 3.388, "highest_filled_state_shares": {"O": 0.95, "Si": 0.0, "Hf": 0.05, "In": 0.0, "Na": 0.0}, "lowest_empty_state_shares": {"O": 0.54, "Si": 0.03, "Hf": 0.05, "In": 0.34, "Na": 0.04}, "threshold_shift_V": -0.713, "largest_force_left_eV_per_angstrom": 0.11, "dopants": {"In": {"effective_coordination_number": 4.48, "oxygen_bond_angstrom": 2.102, "share_of_its_oxygens_on_Si": 0.41, "share_of_its_oxygens_on_Hf": 0.65}, "Na": {"effective_coordination_number": 4.79, "oxygen_bond_angstrom": 2.414, "share_of_its_oxygens_on_Si": 0.29, "share_of_its_oxygens_on_Hf": 0.81}}, "Si_O_Si_bridges": 44, "oxygens_on_one_Si": 8, "O_O_bonds": 0}, "structure_from_the_learned_potentials": {"cell_angstrom": [10.5, 10.5, 28.0], "elements": "O Si Si Si O O O Si O O O O O O O Si O O Si Si O O Si O O Si O O Si O Si O Si O Si O O O Si O O O O O Si Si O O O Si O O O O Si O O Si O O O O O Si O Si O Si Si Si O O O O O Hf O Hf O O Hf Hf Hf Hf Hf O O O Hf O O O O Hf O Hf O O O O O O O O O O O O O Hf O Hf Hf O Hf Hf O O O O Hf Hf O O O Hf O O Hf O Hf Hf Hf O O O Hf O O O O Hf O O O In O Na O O O O Na In O In In Na Na O", "tags": "1110101001101010110001001000111010000111111011110110101010000101001110101111211111112121212222212212122212221221222111112111222111222211221221211111111111111111", "positions_angstrom": [[0.722, 10.499, 12.753], [5.902, 9.775, 9.952], [2.074, 6.873, 12.912], [6.634, 8.382, 7.273], [6.964, 3.512, 13.939], [3.826, 2.789, 8.588], [6.828, 10.411, 11.111], [9.465, 2.589, 8.041], [0.504, 2.255, 7.577], [0.696, 7.805, 13.048], [0.901, 6.584, 10.212], [0.215, 10.23, 7.535], [7.217, 7.719, 12.758], [9.564, 5.928, 5.854], [4.681, 0.322, 9.485], [0.152, 10.073, 5.899], [10.06, 4.476, 10.892], [6.308, 3.771, 11.215], [8.408, 1.641, 5.604], [4.251, 2.934, 7.049], [5.741, 6.997, 7.275], [3.209, 10.279, 11.556], [5.97, 5.375, 7.196], [7.142, 5.053, 6.132], [6.311, 6.328, 10.741], [5.689, 0.572, 5.866], [8.088, 7.968, 6.73], [10.138, 7.206, 8.164], [9.753, 2.901, 11.095], [1.665, 5.386, 12.347], [5.864, 4.921, 10.158], [8.391, 1.663, 7.239], [3.371, 3.522, 9.951], [6.766, 9.087, 8.716], [2.854, 0.858, 5.912], [1.548, 0.157, 5.24], [4.211, 0.313, 5.196], [1.76, 0.85, 9.69], [10.11, 7.47, 9.813], [8.032, 5.322, 12.463], [4.253, 4.839, 10.173], [9.212, 9.208, 13.413], [1.868, 4.081, 9.962], [4.683, 4.481, 6.749], [10.466, 9.128, 12.334], [4.024, 8.884, 11.832], [5.017, 8.578, 10.614], [9.478, 2.256, 9.631], [3.076, 2.492, 5.987], [7.385, 3.821, 12.44], [8.736, 6.993, 10.502], [6.43, 4.784, 8.632], [10.351, 8.885, 10.715], [9.149, 4.119, 7.645], [7.608, 6.673, 11.637], [2.651, 0.53, 7.522], [2.988, 7.659, 11.843], [9.586, 7.378, 6.631], [9.504, 0.503, 5.206], [8.792, 3.213, 5.206], [6.974, 1.133, 5.016], [3.538, 2.27, 10.991], [6.045, 9.573, 6.361], [3.316, 0.781, 10.288], [5.433, 1.809, 6.903], [8.686, 4.574, 6.151], [1.851, 9.412, 15.219], [0.453, 1.483, 13.414], [1.029, 5.127, 10.857], [1.196, 0.878, 8.156], [0.463, 2.38, 12.044], [10.424, 8.464, 5.734], [8.396, 2.141, 19.357], [3.884, 0.416, 15.753], [1.294, 2.656, 19.321], [8.532, 6.231, 17.708], [10.117, 1.085, 21.169], [3.117, 3.317, 18.763], [6.666, 7.131, 17.58], [5.443, 4.38, 17.786], [5.74, 0.077, 16.444], [9.926, 3.421, 18.796], [6.097, 4.042, 15.665], [6.684, 8.76, 18.805], [6.617, 4.864, 22.558], [8.064, 4.59, 18.772], [4.868, 8.816, 22.922], [4.826, 2.349, 19.333], [4.868, 7.448, 21.452], [2.614, 2.556, 16.999], [3.112, 3.614, 20.972], [6.617, 6.332, 21.163], [10.12, 3.613, 20.975], [10.116, 4.863, 22.56], [3.115, 1.084, 21.166], [8.701, 1.179, 16.051], [4.864, 3.567, 22.922], [1.369, 8.813, 22.924], [5.076, 5.806, 15.668], [10.116, 6.332, 21.167], [4.976, 9.933, 18.304], [1.369, 3.566, 22.934], [1.366, 0.756, 22.984], [8.367, 0.759, 22.983], [2.06, 10.364, 18.124], [8.363, 6.011, 22.981], [6.624, 3.612, 20.974], [4.868, 0.757, 22.976], [2.984, 5.226, 18.183], [4.867, 2.198, 21.451], [6.624, 8.861, 20.969], [1.976, 0.676, 16.319], [1.366, 7.448, 21.449], [1.366, 6.009, 22.981], [8.367, 7.45, 21.45], [1.374, 6.405, 17.466], [2.822, 6.769, 14.298], [8.402, 7.697, 19.275], [10.254, 10.484, 16.392], [1.549, 7.648, 19.191], [10.117, 10.11, 22.555], [3.172, 8.921, 18.843], [7.539, 10.134, 17.549], [7.855, 5.267, 16.066], [3.118, 6.333, 21.167], [6.619, 10.113, 22.554], [10.119, 8.862, 20.968], [6.768, 2.257, 16.825], [6.675, 3.089, 18.786], [4.849, 7.57, 19.319], [1.366, 2.2, 21.458], [8.369, 2.202, 21.456], [3.116, 10.109, 22.554], [8.372, 3.567, 22.933], [9.603, 1.667, 14.294], [1.24, 5.144, 15.872], [3.116, 4.862, 22.558], [6.62, 1.084, 21.164], [10.114, 7.374, 16.686], [4.868, 6.01, 22.984], [8.37, 8.816, 22.925], [4.782, 6.295, 17.547], [3.116, 8.861, 20.967], [10.42, 5.336, 18.341], [3.186, 7.644, 17.127], [10.411, 8.742, 15.175], [9.664, 2.68, 16.963], [9.695, 4.256, 15.126], [4.771, 9.188, 13.241], [7.12, 0.354, 14.849], [5.6, 8.743, 15.8], [1.68, 1.914, 14.418], [10.224, 9.414, 18.758], [3.714, 8.489, 15.058], [4.45, 3.269, 14.803], [7.022, 9.747, 13.065], [2.652, 3.897, 15.293], [3.876, 1.45, 13.447], [6.821, 7.049, 14.896], [8.446, 2.698, 11.987]]}, "structure_after_r2SCAN": {"cell_angstrom": [10.5, 10.5, 28.0], "elements": "O Si Si Si O O O Si O O O O O O O Si O O Si Si O O Si O O Si O O Si O Si O Si O Si O O O Si O O O O O Si Si O O O Si O O O O Si O O Si O O O O O Si O Si O Si Si Si O O O O O Hf O Hf O O Hf Hf Hf Hf Hf O O O Hf O O O O Hf O Hf O O O O O O O O O O O O O Hf O Hf Hf O Hf Hf O O O O Hf Hf O O O Hf O O Hf O Hf Hf Hf O O O Hf O O O O Hf O O O In O Na O O O O Na In O In In Na Na O", "tags": "1110101001101010110001001000111010000111111011110110101010000101001110101111211111112121212222212212122212221221222111112111222111222211221221211111111111111111", "positions_angstrom": [[0.747, 10.164, 12.641], [5.846, 9.675, 9.944], [2.068, 6.605, 12.804], [6.634, 8.382, 7.273], [6.788, 3.11, 13.736], [3.826, 2.789, 8.588], [6.738, 10.211, 11.167], [9.465, 2.589, 8.041], [0.504, 2.255, 7.577], [0.627, 7.447, 12.946], [0.82, 6.348, 10.15], [0.215, 10.23, 7.535], [7.27, 7.398, 12.814], [9.564, 5.928, 5.854], [4.656, 0.253, 9.482], [0.152, 10.073, 5.899], [10.028, 4.237, 10.941], [6.323, 3.534, 11.018], [8.408, 1.641, 5.604], [4.251, 2.934, 7.049], [5.741, 6.997, 7.275], [3.192, 10.114, 11.506], [5.97, 5.375, 7.196], [7.142, 5.053, 6.132], [6.236, 6.15, 10.834], [5.689, 0.572, 5.866], [8.088, 7.968, 6.73], [10.138, 7.206, 8.164], [9.745, 2.656, 11.094], [1.708, 5.118, 12.234], [5.813, 4.791, 10.139], [8.391, 1.663, 7.239], [3.336, 3.412, 9.973], [6.766, 9.087, 8.716], [2.854, 0.858, 5.912], [1.548, 0.157, 5.24], [4.211, 0.313, 5.196], [1.737, 0.774, 9.689], [10.049, 7.274, 9.798], [7.981, 4.995, 12.423], [4.202, 4.735, 10.234], [9.201, 8.93, 13.374], [1.81, 3.887, 9.874], [4.683, 4.481, 6.749], [10.429, 8.824, 12.296], [3.957, 8.676, 11.721], [4.932, 8.426, 10.471], [9.478, 2.119, 9.589], [3.076, 2.492, 5.987], [7.319, 3.504, 12.305], [8.688, 6.718, 10.472], [6.43, 4.784, 8.632], [10.272, 8.66, 10.68], [9.149, 4.119, 7.645], [7.603, 6.386, 11.649], [2.651, 0.53, 7.522], [2.891, 7.48, 11.723], [9.586, 7.378, 6.631], [9.504, 0.503, 5.206], [8.792, 3.213, 5.206], [6.974, 1.133, 5.016], [3.506, 2.153, 10.994], [6.045, 9.573, 6.361], [3.286, 0.674, 10.29], [5.433, 1.809, 6.903], [8.686, 4.574, 6.151], [1.783, 8.956, 15.098], [0.436, 1.103, 13.341], [0.977, 4.902, 10.801], [1.196, 0.878, 8.156], [0.435, 2.088, 12.032], [10.424, 8.464, 5.734], [8.385, 1.55, 19.185], [3.815, -0.157, 15.736], [1.288, 2.064, 19.163], [8.508, 5.635, 17.547], [10.097, 0.429, 21.002], [3.119, 2.758, 18.628], [6.637, 6.56, 17.374], [5.399, 3.818, 17.693], [5.721, -0.41, 16.389], [9.927, 2.855, 18.663], [6.065, 3.474, 15.541], [6.661, 8.143, 18.645], [6.597, 4.208, 22.39], [8.063, 4.024, 18.656], [4.848, 8.16, 22.755], [4.813, 1.735, 19.165], [4.848, 6.792, 21.285], [2.578, 2.011, 16.882], [3.093, 2.958, 20.805], [6.597, 5.676, 20.996], [10.1, 2.958, 20.808], [10.096, 4.207, 22.393], [3.095, 0.429, 20.999], [8.682, 0.679, 15.965], [4.844, 2.911, 22.755], [1.35, 8.157, 22.756], [5.039, 5.219, 15.522], [10.096, 5.677, 21.0], [4.948, 9.319, 18.188], [1.349, 2.91, 22.767], [1.346, 0.1, 22.817], [8.347, 0.103, 22.816], [2.009, 9.773, 18.037], [8.343, 5.355, 22.814], [6.604, 2.956, 20.807], [4.848, 0.101, 22.809], [2.933, 4.65, 18.002], [4.848, 1.542, 21.284], [6.604, 8.205, 20.802], [1.882, 0.148, 16.276], [1.346, 6.792, 21.282], [1.346, 5.354, 22.814], [8.348, 6.794, 21.282], [1.351, 5.846, 17.284], [2.844, 6.454, 14.161], [8.366, 7.07, 19.114], [10.216, 9.964, 16.322], [1.527, 7.032, 19.029], [10.097, 9.454, 22.388], [3.146, 8.319, 18.699], [7.505, 9.567, 17.447], [7.834, 4.659, 15.924], [3.099, 5.678, 21.0], [6.599, 9.457, 22.386], [10.099, 8.206, 20.801], [6.771, 1.718, 16.723], [6.665, 2.535, 18.672], [4.829, 6.938, 19.157], [1.346, 1.545, 21.291], [8.349, 1.546, 21.289], [3.096, 9.453, 22.386], [8.352, 2.912, 22.766], [9.582, 1.235, 14.214], [1.246, 4.644, 15.648], [3.096, 4.206, 22.391], [6.601, 0.428, 20.997], [10.075, 6.824, 16.543], [4.849, 5.354, 22.817], [8.35, 8.16, 22.758], [4.74, 5.711, 17.39], [3.096, 8.205, 20.8], [10.414, 4.747, 18.132], [3.176, 7.102, 16.966], [10.361, 8.244, 15.079], [9.692, 2.165, 16.818], [9.698, 3.717, 14.972], [4.716, 8.906, 13.132], [7.068, -0.006, 14.786], [5.659, 8.305, 15.608], [1.67, 1.459, 14.352], [10.179, 8.788, 18.603], [3.715, 8.123, 14.973], [4.424, 2.635, 14.767], [6.964, 9.398, 13.05], [2.622, 3.317, 15.166], [3.902, 0.858, 13.47], [6.775, 6.503, 14.819], [8.416, 2.394, 11.926]]}, "run_times": ["melt and quench of 2 cells with the learned potential PET-MAD, 64 runs (160 atoms): 1,886 to 6,805 s each on 4 vCPUs (AMD EPYC, Intel Xeon).", "r²SCAN relaxation, 128 runs (160 atoms): 115 to 591 s each on 16 vCPUs (AMD EPYC, Intel Xeon).", "HSE06 single point, 4 runs (160 atoms): 429 to 851 s each on 16 vCPUs (AMD EPYC, Intel Xeon)."]}